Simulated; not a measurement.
{"material": "amorphous Mg₀.₆Hf₀.₄O₁.₄ on Si₃Ge", "family": "amorphous insulators on silicon, germanium and other cubic channels", "design": {"channel": "Si3Ge", "host": "Mg", "guest": "Hf", "share": 0.4, "nitrogen": 0}, "what": "one cell of amorphous Mg₀.₆Hf₀.₄O₁.₄", "formula": "Hf19Mg28O66", "method": "Quenched from the melt with the learned potential PET-MAD, which also gave the vibrations, and relaxed with its cell in r²SCAN (our DFT code). The gap with vibrations is from one snapshot, so its difference from the gap at rest is noisy. A gap is at Γ. It passes over one filled level for every 20 anions, and up to as many empty ones that are spread over fewer than ten atoms. The optical permittivity is from r²SCAN in VASP.", "check_against_measurements": {"summary": "This method failed its check, against internal photoemission from one group on 12 channels and photoemission from seven groups on silicon. Between channels, a change in the insulator's conduction edge over the channel's valence edge was 0.68 eV off (root mean square), where 0.5 was allowed and predicting no change gives 0.70. A change of insulator was 0.69 eV off for electrons, against 0.64, and 0.87 for holes, against 0.92. Without silica, both were about twice as far off as predicting no change. Against internal photoemission, the conduction edges of insulators other than silica lay 0.5 eV too low on silicon, on average, and 0.5 eV too high on germanium. Barriers for holes were 0.7 eV too high on average, and Al₂O₃'s and HfO₂'s on silicon 0.9 to 2.3 eV too high. Nine of the alloy channels weren't compared, SiGe among them. The channel's gap, which the barrier for electrons subtracts, is unchecked, as are the density, the permittivity and the bonds.", "properties": {}}, "caveats": ["By our own rule, a cell is partly crystallised if its cations' strongest Bragg peak is over half a perfect crystal's. Glassy ones have 0.15 to 0.4 of it, and some lie between.", "The hybrid's gaps of these glasses can miss those of real films by about 2 eV either way. Silica's is 9.9 eV against a measured 8.9 (Afanas'ev and Stesmans, 2000)."], "quench_ps": 14.7, "partly_crystallised": false, "density_g_cm3": 6.168, "optical_permittivity_zz": 3.442, "gap_ev": {"r2scan": 4.409, "hse06": 5.404, "dielectric_dependent_pbe0": 6.524, "dielectric_dependent_pbe0_with_vibrations": 6.208}, "cations": {"Hf": {"anions_around": 6.105, "median_bond_angstrom": 2.098}, "Mg": {"anions_around": 4.75, "median_bond_angstrom": 2.04}}, "largest_force_left_ev_angstrom": 0.016, "structure_from_learned_potential": {"lattice_angstrom": [[11.147, 0.0, 0.0], [0.0, 11.147, 0.0], [0.0, 0.0, 11.147]], "sites_fractional": [["O", 0.6084, 0.9224, 0.7377], ["O", 0.3138, 0.7938, 0.8571], ["Mg", 0.2971, 0.621, 0.8038], ["Mg", 0.793, 0.8981, 0.7795], ["Hf", 0.7378, 0.1255, 0.5693], ["O", 0.4939, 0.3657, 0.0448], ["O", 0.2754, 0.4384, 0.1887], ["Mg", 0.3086, 0.1502, 0.7628], ["Hf", 0.2214, 0.5138, 0.0333], ["O", 0.9424, 0.5215, 0.6516], ["Hf", 0.9388, 0.4171, 0.0234], ["O", 0.9876, 0.286, 0.7259], ["O", 0.7143, 0.5863, 0.0626], ["Hf", 0.0462, 0.7189, 0.0462], ["Hf", 0.4691, 0.1972, 0.4625], ["Hf", 0.8373, 0.6234, 0.5453], ["Mg", 0.9396, 0.9565, 0.0823], ["O", 0.1635, 0.1129, 0.8655], ["Hf", 0.3203, 0.4138, 0.5934], ["O", 0.6387, 0.3972, 0.8204], ["O", 0.6556, 0.5671, 0.5477], ["O", 0.3059, 0.2285, 0.5464], ["Mg", 0.3472, 0.0722, 0.2578], ["Mg", 0.669, 0.4181, 0.1274], ["O", 0.8406, 0.4032, 0.1632], ["O", 0.4239, 0.7734, 0.6684], ["O", 0.6493, 0.2273, 0.4133], ["Hf", 0.6665, 0.41, 0.4503], ["O", 0.0404, 0.5462, 0.1197], ["O", 0.3569, 0.9994, 0.6845], ["O", 0.0611, 0.8349, 0.7442], ["O", 0.7793, 0.0136, 0.1318], ["Mg", 0.3053, 0.8271, 0.0489], ["O", 0.1867, 0.6577, 0.6766], ["O", 0.2243, 0.6818, 0.0904], ["Mg", 0.9108, 0.3471, 0.3079], ["Mg", 0.6943, 0.836, 0.394], ["O", 0.8049, 0.7053, 0.3769], ["O", 0.1164, 0.3514, 0.0048], ["O", 0.1154, 0.8919, 0.012], ["O", 0.2009, 0.1124, 0.3563], ["O", 0.4926, 0.3735, 0.523], ["Hf", 0.0236, 0.0949, 0.3267], ["Mg", 0.121, 0.2844, 0.8404], ["O", 0.0824, 0.3333, 0.2837], ["O", 0.7405, 0.1573, 0.768], ["O", 0.8638, 0.1794, 0.304], ["Mg", 0.0062, 0.8973, 0.5657], ["Mg", 0.199, 0.8336, 0.3346], ["Mg", 0.259, 0.0358, 0.5131], ["Mg", 0.179, 0.0599, 0.0327], ["O", 0.632, 0.8126, 0.2269], ["Mg", 0.4736, 0.8782, 0.3112], ["O", 0.8716, 0.0095, 0.6232], ["O", 0.023, 0.9236, 0.3762], ["O", 0.7755, 0.3052, 0.5926], ["O", 0.1576, 0.4353, 0.5104], ["Hf", 0.6286, 0.913, 0.0756], ["Hf", 0.8043, 0.3299, 0.7792], ["O", 0.648, 0.238, 0.1462], ["Hf", 0.5086, 0.807, 0.8366], ["O", 0.8494, 0.4589, 0.4341], ["O", 0.4219, 0.0207, 0.4279], ["Mg", 0.5752, 0.0957, 0.789], ["O", 0.5327, 0.0362, 0.1931], ["O", 0.1292, 0.0143, 0.6312], ["O", 0.8644, 0.27, 0.9458], ["O", 0.9239, 0.7134, 0.9164], ["O", 0.2359, 0.8398, 0.5072], ["Mg", 0.4978, 0.9356, 0.5843], ["O", 0.4526, 0.2079, 0.8658], ["Hf", 0.7039, 0.1155, 0.2649], ["Mg", 0.4416, 0.4001, 0.2285], ["Mg", 0.9697, 0.7558, 0.3425], ["Mg", 0.1746, 0.6451, 0.5036], ["O", 0.8932, 0.986, 0.9074], ["O", 0.8173, 0.7154, 0.7116], ["Hf", 0.4891, 0.6447, 0.5655], ["Mg", 0.0536, 0.9719, 0.8493], ["O", 0.3179, 0.8943, 0.2243], ["Hf", 0.4655, 0.3959, 0.8558], ["O", 0.5388, 0.7946, 0.4641], ["Hf", 0.2421, 0.8523, 0.6884], ["O", 0.58, 0.6484, 0.8231], ["O", 0.7106, 0.0059, 0.4211], ["O", 0.4173, 0.2415, 0.2976], ["Hf", 0.4973, 0.1806, 0.0565], ["Mg", 0.7861, 0.1157, 0.9507], ["O", 0.4709, 0.8624, 0.0075], ["Hf", 0.0123, 0.6582, 0.756], ["O", 0.1198, 0.5901, 0.892], ["O", 0.6967, 0.8177, 0.9354], ["Mg", 0.9801, 0.3752, 0.5648], ["O", 0.9257, 0.783, 0.1639], ["O", 0.6114, 0.0684, 0.9643], ["O", 0.3645, 0.5261, 0.9339], ["O", 0.0518, 0.0899, 0.1498], ["Mg", 0.1335, 0.508, 0.2799], ["O", 0.4199, 0.5191, 0.7057], ["O", 0.3137, 0.1506, 0.0976], ["O", 0.3502, 0.5755, 0.4859], ["Mg", 0.0061, 0.1339, 0.6407], ["Mg", 0.7606, 0.6851, 0.2009], ["Hf", 0.7447, 0.6397, 0.8959], ["O", 0.1255, 0.6721, 0.3365], ["O", 0.0138, 0.2115, 0.4842], ["O", 0.5997, 0.4561, 0.2916], ["Mg", 0.1883, 0.2737, 0.1574], ["O", 0.9872, 0.7243, 0.5329], ["O", 0.8622, 0.4911, 0.8757], ["O", 0.2813, 0.3381, 0.7621], ["O", 0.5632, 0.1149, 0.6071], ["Mg", 0.1704, 0.2753, 0.4287]]}, "structure_after_r2scan": {"lattice_angstrom": [[11.169, 0.016, -0.122], [0.016, 11.224, 0.089], [-0.122, 0.089, 11.015]], "sites_fractional": [["O", 0.6076, 0.9255, 0.7403], ["O", 0.3122, 0.7925, 0.8568], ["Mg", 0.292, 0.6208, 0.8055], ["Mg", 0.7884, 0.8957, 0.785], ["Hf", 0.7386, 0.1272, 0.5742], ["O", 0.4895, 0.3615, 0.0479], ["O", 0.278, 0.4397, 0.197], ["Mg", 0.305, 0.1513, 0.761], ["Hf", 0.2221, 0.5163, 0.0385], ["O", 0.9535, 0.5237, 0.6465], ["Hf", 0.9436, 0.4111, 0.0268], ["O", 0.9815, 0.287, 0.7318], ["O", 0.7012, 0.585, 0.0547], ["Hf", 0.0445, 0.7164, 0.0478], ["Hf", 0.4707, 0.1971, 0.4586], ["Hf", 0.839, 0.6221, 0.5433], ["Mg", 0.9357, 0.9491, 0.0893], ["O", 0.1537, 0.1128, 0.8576], ["Hf", 0.3295, 0.4175, 0.5851], ["O", 0.6345, 0.3976, 0.828], ["O", 0.6612, 0.5618, 0.5494], ["O", 0.3093, 0.2307, 0.5403], ["Mg", 0.3494, 0.0675, 0.2557], ["Mg", 0.6687, 0.4145, 0.119], ["O", 0.8399, 0.411, 0.162], ["O", 0.4206, 0.7822, 0.6678], ["O", 0.6519, 0.2275, 0.4137], ["Hf", 0.667, 0.4106, 0.4482], ["O", 0.0432, 0.5441, 0.1192], ["O", 0.3584, 0.0029, 0.6873], ["O", 0.0612, 0.8398, 0.7433], ["O", 0.7773, 0.0067, 0.1394], ["Mg", 0.3022, 0.8282, 0.0473], ["O", 0.1867, 0.6638, 0.6716], ["O", 0.2246, 0.6827, 0.0924], ["Mg", 0.9099, 0.3472, 0.3073], ["Mg", 0.6972, 0.8356, 0.3951], ["O", 0.8033, 0.7008, 0.3735], ["O", 0.1237, 0.3514, 0.0053], ["O", 0.1131, 0.8911, 0.0142], ["O", 0.2021, 0.1188, 0.3495], ["O", 0.4952, 0.3718, 0.5177], ["Hf", 0.024, 0.0992, 0.3225], ["Mg", 0.1235, 0.2894, 0.8392], ["O", 0.0792, 0.3282, 0.2766], ["O", 0.7359, 0.1565, 0.7736], ["O", 0.8633, 0.1809, 0.3035], ["Mg", 0.0016, 0.9045, 0.5639], ["Mg", 0.1924, 0.8386, 0.3293], ["Mg", 0.2623, 0.0384, 0.5077], ["Mg", 0.171, 0.0633, 0.0311], ["O", 0.6257, 0.8062, 0.2294], ["Mg", 0.4702, 0.8693, 0.3186], ["O", 0.8752, 0.0157, 0.6316], ["O", 0.0213, 0.9271, 0.3701], ["O", 0.7753, 0.3074, 0.5976], ["O", 0.178, 0.4466, 0.4825], ["Hf", 0.6262, 0.9091, 0.078], ["Hf", 0.7993, 0.3256, 0.7886], ["O", 0.6538, 0.2342, 0.14], ["Hf", 0.5067, 0.8101, 0.8356], ["O", 0.8493, 0.4558, 0.4329], ["O", 0.4232, 0.0209, 0.427], ["Mg", 0.5706, 0.0956, 0.7902], ["O", 0.5342, 0.034, 0.1952], ["O", 0.132, 0.0154, 0.6196], ["O", 0.8649, 0.2644, 0.9546], ["O", 0.9213, 0.7085, 0.914], ["O", 0.2407, 0.8426, 0.5017], ["Mg", 0.4987, 0.9375, 0.5845], ["O", 0.4494, 0.2061, 0.8672], ["Hf", 0.7044, 0.1137, 0.267], ["Mg", 0.446, 0.4012, 0.2261], ["Mg", 0.9676, 0.7564, 0.3443], ["Mg", 0.1995, 0.6525, 0.498], ["O", 0.8859, 0.9804, 0.9137], ["O", 0.8166, 0.7125, 0.7088], ["Hf", 0.5045, 0.6482, 0.5894], ["Mg", 0.0447, 0.9674, 0.8547], ["O", 0.3174, 0.8933, 0.2245], ["Hf", 0.4599, 0.3925, 0.8595], ["O", 0.5489, 0.7954, 0.4752], ["Hf", 0.2415, 0.8574, 0.686], ["O", 0.5855, 0.6581, 0.7904], ["O", 0.7143, 0.0049, 0.4264], ["O", 0.426, 0.2372, 0.2858], ["Hf", 0.496, 0.1768, 0.0602], ["Mg", 0.7834, 0.1121, 0.9605], ["O", 0.4676, 0.8655, 0.007], ["Hf", 0.0148, 0.6634, 0.7497], ["O", 0.1219, 0.5925, 0.8894], ["O", 0.6905, 0.8102, 0.9373], ["Mg", 0.956, 0.3689, 0.5685], ["O", 0.9237, 0.7779, 0.1628], ["O", 0.6086, 0.0652, 0.9671], ["O", 0.3638, 0.5248, 0.9376], ["O", 0.0434, 0.086, 0.1461], ["Mg", 0.1379, 0.5045, 0.2946], ["O", 0.4191, 0.5167, 0.7116], ["O", 0.3108, 0.1466, 0.0938], ["O", 0.3699, 0.5844, 0.4937], ["Mg", 0.0139, 0.1363, 0.6476], ["Mg", 0.7498, 0.6733, 0.2012], ["Hf", 0.7439, 0.6367, 0.889], ["O", 0.1244, 0.6753, 0.3365], ["O", 0.0137, 0.2175, 0.4879], ["O", 0.6046, 0.4567, 0.2855], ["Mg", 0.2007, 0.2757, 0.1628], ["O", 0.9781, 0.7351, 0.5349], ["O", 0.8598, 0.4854, 0.8798], ["O", 0.2806, 0.3372, 0.7559], ["O", 0.5638, 0.1165, 0.606], ["Mg", 0.1672, 0.278, 0.4302]]}, "run_times": ["r²SCAN and HSE06 on the channel's crystal in our DFT code (8 atoms): 120 s on 16 vCPUs (Intel Xeon).", "melt, quench and vibrations of the glass with PET-MAD, 6 runs (113 atoms): 3,678 to 3,972 s each on 4 vCPUs (AMD EPYC).", "r²SCAN relaxation of the glass in our DFT code, 6 runs (113 atoms): 161 to 482 s each on 16 vCPUs (AMD EPYC, Intel Xeon).", "levels of the glass in our DFT code, once with HSE06 and twice with dielectric-dependent PBE0, 6 runs (113 atoms): 420 to 601 s each on 16 vCPUs (AMD EPYC).", "melt and quench of the insulator on the channel with PET-MAD, 10 runs (236 atoms): 1,107 to 2,541 s each on 16 vCPUs (AMD EPYC).", "r²SCAN relaxation of the stack in our DFT code, 10 runs (236 atoms): 178 to 485 s each on 16 vCPUs (AMD EPYC, Intel Xeon)."]}